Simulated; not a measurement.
{"formula": "Sr2PrCu2GaO7", "space_group": "Ima2", "property": "spontaneous polarisation and its reversal", "method": {"name": "r²SCAN, by the Berry phase along a path from a relaxed non-polar structure, at 0 K", "program": "Our DFT code, with our own scripts for that structure, the path, the branch and the barrier", "known_error": "In our tests on 22 ferroelectric phases, the polarisation at 0 K was typically 28% from the one measured at finite temperature and usually too high, by half or more in all five with barriers under 5 meV per atom. At worst it was 6.6 times the measured one in SrBi₂Ta₂O₉ and 3.5 times in Sn₂P₂S₆, or 1.9 and 2.3 times other published values, which we took up only after seeing those misses. No measurement tests the barrier or the field."}, "notes": ["The polarisation is the change from the reference, a non-polar structure halfway to the reversed crystal, on the one branch that the Berry phase follows over 6 points of a path from there to the crystal, which are interpolated and not relaxed. It is the charge that this route carries, and one that moves other atoms, or turns whole molecules, can give another size or the opposite sign.", "The reference was relaxed with its symmetry held, and is given with its own axes, origin and order of sites.", "The shifts of the crystal's sites run from the reference to the crystal, and are measured from the mean of the O atoms.", "The reference is the top of the path. Another route could be easier.", "The ideal field comes from the path's steepest slope of the energy against the polarisation, with the whole crystal turning over at once. Real crystals switch at far lower fields, by moving the walls between domains, if they don't break down first.", "References were sought only in the crystal's primitive cell. An antipolar order that needs a larger cell wasn't tried, and could lie far lower, even below the crystal.", "The tests that give the known error had no compound of Pr.", "The remaining notes are on the crystal's structure and ground state.", "Pr is calculated as trivalent, with its 4f electrons held in the core, so their moment and levels are left out. Its PAW file is pslibrary's, regenerated with an added f projector that was set by agreement with VASP.", "Pr's filled 4f level can really lie above the anions' bands, and narrow the gap greatly.", "r²SCAN can choose the wrong magnetic order, or give one to a crystal that really has none."], "caution": "The crystal's structure or ground state is in some doubt; see the notes after the results.", "structure": {"cell": {"a": 23.065, "b": 5.551, "c": 5.438}, "sites": [["Sr", "8c", 0.1528, 0.0178, 0], ["Pr", "4a", 0, 0, 0.0035], ["Cu", "8c", 0.0768, 0.5011, 0.0039], ["Ga", "4b", 0.25, 0.5707, 0.9645], ["O", "4b", 0.25, 0.6247, 0.6198], ["O", "8c", 0.0671, 0.2481, 0.2525], ["O", "8c", 0.0696, 0.7503, 0.7545], ["O", "8c", 0.1774, 0.0468, 0.5282]], "relaxed_in": "r²SCAN", "starting_structure": "a calculated one from the Materials Project"}, "values": {"spontaneous_polarisation_μC_per_cm2": 23.3, "switching_barrier_upper_bound_meV_per_atom": 45.3, "polar_well_depth_upper_bound_meV_per_atom": 45.3, "ideal_switching_field_upper_bound_MV_per_cm": 36.2, "its_components_along_the_axes_μC_per_cm2": {"c": -23.3}, "quanta_between_branches_μC_per_cm2": {"c": 25.0}, "shifts_along_the_polarisation_Å": {"Sr": 0.15, "Pr": 0.13, "Cu": 0.13, "Ga": 0.34, "O1": -0.5, "O2": 0.13, "O3": 0.12, "O4": -0.01}, "reference_band_gap_eV": 0.38, "reference_energy_above_the_crystal_meV_per_atom": 45.3, "reference_structure": {"space_group": "Imma", "cell": {"a": 5.394, "b": 23.268, "c": 5.563}, "sites": [["Sr", "8h", 0, 0.1521, 0.0182], ["Pr", "4a", 0, 0, 0], ["Cu", "8h", 0, 0.0758, 0.5013], ["Ga", "4e", 0, 0.25, 0.5716], ["O", "4e", 0, 0.25, 0.899], ["O", "8g", 0.25, 0.0668, 0.25], ["O", "8g", 0.25, 0.5688, 0.25], ["O", "8h", 0, 0.1771, 0.4599]]}}, "ground_state": {"method": "r²SCAN", "program": "our DFT code", "energy_above_hull_meV_per_atom": 0, "magnetic_order_without_4f_moments": "antiferromagnetic"}, "notes_on_the_results": {"notes": ["The path has a gap at every point that was calculated.", "Another reference, in space group P4/mmm, lies 135 meV per atom above the crystal. Its unrelaxed path's barrier is 135 meV per atom. It gives the same polarisation.", "The remaining notes are on the crystal's structure and ground state.", "Without a U, the gap in r²SCAN of a compound with moments on an open d shell can be several times too narrow."]}, "run_times": {"this_property": ["Our DFT code, r²SCAN relaxation, 2 runs (26 atoms, 64 k-points, spin-polarised): 39 s (7 steps) and 50 s (8 steps) on 16 vCPUs (AMD EPYC).", "Our DFT code, r²SCAN single point, 2 runs (26 atoms, 147 k-points, spin-polarised): 17 to 33 s each on 16 vCPUs (AMD EPYC).", "Our DFT code, r²SCAN single point with band energies, 8 runs (26 atoms, 147 k-points, spin-polarised): from 18 s (bands at 10 k-points) to 69 s (bands at 76 k-points) on 16 vCPUs (AMD EPYC), summing to 4.6 min.", "Our DFT code, r²SCAN single point with Berry-phase polarisation, 12 runs (26 atoms, 5×5×5 k-mesh, spin-polarised): 29 to 74 s each on 16 vCPUs, summing to 9.2 min.", "Together these used 4.3 vCPU-hours."]}}